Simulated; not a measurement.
{"formula": "BaAgRhF6", "space_group": "P312", "property": "Seebeck coefficient against doping and temperature", "of": {"carriers": "holes"}, "method": {"name": "Boltzmann equation at a constant relaxation time, on HSE06's bands with spin–orbit coupling, as our own script fitted them to its levels and r²SCAN's", "program": "The DFT code and BoltzTraP2 26.3.1", "known_error": "In our only tests with gaps over 1 eV in r²SCAN, on three oxides and TiCoSb, whose gaps reach 2.2 eV, it fell short of all 14 measured coefficients, typically by a third."}, "notes": ["BoltzTraP2 interpolated the bands from 44 k-points that symmetry leaves distinct, and misses further points near the edges by about 1 meV.", "Each mass is that of one parabolic band with as many holes and the same conductivity or Seebeck coefficient.", "The values without an axis are for grains of all orientations side by side.", "While one sign of carrier conducts, the coefficient depends on how the relaxation time changes with energy, and not on its length. The second set of values has scattering in proportion to the density of states, which in doped crystals missed measurements by more, nearly always falling short, and sometimes had the wrong sign.", "Doping only moves the Fermi level in the static crystal's bands, which is crude at 10²¹ per cm³. Phonon drag and polarons are left out, and whether the crystal can be so doped or so heated isn't calculated.", "The remaining notes are on the crystal's structure and ground state.", "r²SCAN puts Cu's and Ag's filled d levels too high, so such a compound's gap is typically 1 to 2 eV too narrow, and can close."], "caution": "Some of these results are doubtful; see the notes after them.", "structure": {"cell": {"a": 5.883, "c": 5.257}, "sites": [["Ag", "1a", 0, 0, 0], ["Ba", "1d", "1/3", "2/3", 0.5], ["Rh", "1e", "2/3", "1/3", 0], ["F", "6l", 0.389, 0.0548, 0.7859]], "relaxed_in": "r²SCAN", "starting_structure": "a calculated one from the Alexandria database"}, "values": {"net_doping_per_cm3": [1e+18, 1e+19, 1e+20, 1e+21], "seebeck_coefficient_microvolt_per_K": {"300 K": [849, 651, 452, 252], "600 K": [874, 676, 477, 276], "900 K": [896, 698, 499, 300]}, "seebeck_coefficient_with_scattering_by_density_of_states_microvolt_per_K": {"300 K": [851, 653, 455, 257], "600 K": [884, 686, 487, 288], "900 K": [922, 724, 525, 327]}, "seebeck_coefficient_by_axis_microvolt_per_K": {"a": {"300 K": [852, 654, 456, 255], "600 K": [874, 675, 477, 276], "900 K": [899, 700, 502, 303]}, "c": {"300 K": [838, 640, 442, 244], "600 K": [875, 676, 478, 278], "900 K": [887, 688, 490, 290]}}, "conductivity_over_relaxation_time_1e18_per_ohm_m_s": {"300 K": [0.00034, 0.0034, 0.034, 0.32], "600 K": [0.00021, 0.0021, 0.021, 0.2], "900 K": [0.00016, 0.0016, 0.016, 0.15]}, "conductivity_over_relaxation_time_by_axis_1e18_per_ohm_m_s": {"a": {"300 K": [0.00038, 0.0038, 0.038, 0.37], "600 K": [0.00024, 0.0024, 0.024, 0.23], "900 K": [0.00018, 0.0018, 0.018, 0.17]}, "c": {"300 K": [0.00025, 0.0025, 0.025, 0.23], "600 K": [0.00015, 0.0015, 0.015, 0.15], "900 K": [0.00011, 0.0011, 0.011, 0.11]}}, "fermi_level_below_the_valence_band_top_eV": {"300 K": [-0.22, -0.16, -0.1, -0.03], "600 K": [-0.47, -0.35, -0.23, -0.11], "900 K": [-0.72, -0.55, -0.37, -0.19]}, "conductivity_mass_in_electron_masses": {"300 K": [84, 84, 84, 87], "600 K": [130, 130, 130, 140], "900 K": [180, 180, 180, 180]}, "seebeck_mass_in_electron_masses": {"300 K": [16, 16, 16, 15], "600 K": [9.5, 9.5, 9.5, 9.1], "900 K": [7.5, 7.5, 7.5, 7.3]}, "highest_power_factor_over_relaxation_time_1e10_W_per_m_K2_s": {"300 K": 2.1, "600 K": 1.6, "900 K": 1.4}, "doping_at_that_power_factor_per_cm3": {"300 K": 1e+21, "600 K": 1e+21, "900 K": 1e+21}, "seebeck_coefficient_at_that_power_factor_microvolt_per_K": {"300 K": 252, "600 K": 276, "900 K": 300}, "gap_of_these_bands_eV": 4.35}, "ground_state": {"method": "r²SCAN", "program": "dft", "energy_above_hull_meV_per_atom": 59, "magnetic_order": "none"}, "notes_on_the_results": {"notes": ["The holes are so heavy that they may hop rather than move in bands, which the calculation assumes.", "The bands are r²SCAN's, corrected by a fit to HSE06's own levels at 42 k-points. Near the edges the fit misses a point that is left out of it by about 3 meV, on average.", "The bands have a gap of 4.35 eV, against a gap of 2.54 eV in r²SCAN with spin–orbit coupling.", "Within 0.3 eV of their top, the valence bands have maxima at M (one valley, in one spin–orbit branch), at M (3 valleys, in one spin–orbit branch, 0.02 eV lower), at a point near k = (0.67, −0.33, 0.11) (2 valleys, in one spin–orbit branch, 0.06 eV lower), at a point near k = (0.67, −0.33, 0.28) (2 valleys, in one spin–orbit branch, 0.09 eV lower) and further off at other points. Here k is in the reciprocal axes of the conventional cell. Valleys with a barrier of under 15 meV between them count as one. Where the coupling parts the spins, a valley that is named for a point may lie beside it.", "The highest power factor is sought among the dopings of 10¹⁷ to 10²¹ per cm³ that give the coefficient the carriers' own sign, and leave the Fermi level within 0.5 eV of the gap. At 300, 600 and 900 K it is still rising at one of those limits."]}, "run_times": {"this_property": ["r²SCAN+SOC single point with band energies, 2 runs (9 atoms, 80 k-points): 10 s (bands at 36 k-points) and 23 s (bands at 44 k-points) on 16 vCPUs.", "r²SCAN+SOC single point with band energies, 2 runs (9 atoms, 80 k-points): 21 s (bands at 12 k-points) and 22 s (bands at 10 k-points) on 4 vCPUs (AMD EPYC).", "Gaussian-process model of a hybrid's correction to the bands, 3 runs: 1 to 2 s each on 4 vCPUs (AMD EPYC), summing to 5 s.", "HSE06+SOC single point with band energies, 2 runs (9 atoms, 36 k-points, light settings): 87 s (bands at 18 k-points) and 1.8 min (bands at 14 k-points) on 16 vCPUs (AMD EPYC).", "BoltzTraP2, band interpolation and Boltzmann transport (9 atoms, 18 bands, 44 irreducible k-points): 6 s on 4 vCPUs (AMD EPYC).", "BoltzTraP2, band interpolation and search for valleys (9 atoms, 18 bands, 44 irreducible k-points): 2 s on 4 vCPUs (AMD EPYC).", "Together these used 65 vCPU-minutes."]}}